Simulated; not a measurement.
{"formula": "C8H14S4", "space_group": "P-1", "property": "refractive index and optical absorption", "method": {"name": "r²SCAN+rVV10 by independent particles, moved to HSE06's gap, without excitons, local fields, phonons or spin–orbit coupling", "program": "dft", "known_error": "In our tests on three crystals of molecules or rare-gas atoms the refractive index was 6 to 9% too high, partly because their relaxed cells are denser than the measured ones."}, "notes": ["Local fields, which are strong in a molecule or a molecular ion, would lower the index most along its bonds, and can halve the birefringence.", "The onsets rest on HSE06's gap, which is too narrow in such crystals, and leave out excitons, which lower a real edge and so take back much of that error, or reverse it. In our two tests, that gap lay 0.3 and 0.4 eV above the measured edge of absorption.", "Coordinates of k are in the reciprocal axes of the conventional cell.", "The remaining notes are on the crystal's structure and ground state.", "In a crystal of molecules, the gap in r²SCAN+rVV10 was typically 35 to 45% narrower than by G₀W₀ in our tests."], "structure": {"cell": {"a": 6.314, "b": 7.192, "c": 12.252, "alpha": 101.05, "beta": 97.53, "gamma": 104.74}, "sites": [["C", "2i", 0.0679, 0.4929, 0.322], ["C", "2i", 0.0528, 0.8829, 0.709], ["C", "2i", 0.0593, 0.703, 0.7617], ["C", "2i", 0.185, 0.1182, 0.3353], ["C", "2i", 0.1804, 0.7728, 0.9944], ["C", "2i", 0.3276, 0.6579, 0.943], ["C", "2i", 0.3585, 0.1372, 0.6266], ["C", "2i", 0.4313, 0.2014, 0.754], ["H", "2i", 0.0426, 0.6157, 0.2868], ["H", "2i", -0.0074, 0.4974, 0.5981], ["H", "2i", 0.1271, 0.7226, 0.0678], ["H", "2i", 0.1797, -0.0067, 0.3742], ["H", "2i", 0.2465, 0.5083, 0.3396], ["H", "2i", 0.2749, 0.2538, 0.3987], ["H", "2i", 0.2626, 0.9317, 0.0184], ["H", "2i", 0.2772, 0.106, 0.2662], ["H", "2i", 0.2483, 0.2186, 0.5957], ["H", "2i", 0.2576, 0.4993, 0.9348], ["H", "2i", 0.4401, 0.8637, 0.2165], ["H", "2i", 0.4968, 0.7075, 0.9931], ["H", "2i", 0.4904, 0.3625, 0.783], ["H", "2i", 0.5003, 0.1547, 0.5829], ["S", "2i", 0.0702, 0.2817, 0.111], ["S", "2i", 0.1868, 0.1194, 0.8137], ["S", "2i", 0.2127, 0.8754, 0.5926], ["S", "2i", 0.3525, 0.7111, 0.8061]], "relaxed_in": "r²SCAN+rVV10", "starting_structure": "a measured one from the Crystallography Open Database"}, "values": {"refractive_index_at_long_wavelengths": 1.81, "electronic_permittivity": 3.27, "refractive_index_at_589_nm": 1.84, "refractive_index_at_589_nm_by_polarisation": {"at 17° from b": 1.79, "at 48° from a": 1.83, "at 27° from c": 1.89}, "birefringence_at_long_wavelengths": 0.101, "birefringence_at_589_nm": 0.108, "abbe_number": 39, "onset_of_direct_absorption_at_1_per_μm_eV": 5.01, "onset_above_band_gap_eV": 0.24, "onset_of_direct_absorption_at_10_per_μm_eV": 5.61, "direct_absorption_at_589_nm_per_μm": 0, "efficiency_of_an_ideal_solar_cell_0.5_μm_thick_by_direct_absorption_percent": 0.0}, "ground_state": {"method": "r²SCAN+rVV10", "program": "dft", "energy_above_hull_meV_per_atom": 91, "magnetic_order": "none"}, "notes_on_the_results": {"notes": ["Every transition is moved up by 0.98 eV, which makes the least direct gap 4.78 eV, as in HSE06. That is also its band gap, to within 0.02 eV.", "The transition across r²SCAN+rVV10's least direct gap, at the zone-boundary point k = (0.5, 0, −0.5), is forbidden or nearly so: its Kane energy 2|p|²/m is under 0.01 eV. The first transition at that point whose mean Kane energy is 1 eV or more lies 1.93 eV higher.", "Some polarisation reaches 1 per μm at 4.97 eV, and at 5.13 eV all of them do, a spread of 0.15 eV. The first polarisation lies at 41° from b and the last at 35° from b, 76° apart.", "Up to 12 eV, the mean ε₂, smoothed by 0.1 eV, has peaks of 0.94 at 5.8 eV, 4.5 at 8.4 eV and 4.4 at 10.6 eV.", "The remaining notes are on the crystal's structure and ground state.", "Its volume ends 6% smaller than in the measured structure from which it began. The calculation leaves out thermal and zero-point expansion."]}, "run_times": {"this_property": ["HSE06 single point with band energies (52 atoms, 18 k-points, bands at 7 k-points): 22 s on 32 vCPUs (Intel Xeon).", "r²SCAN+rVV10 single point with independent-particle optics (52 atoms, 40 k-points, 20-point k-mesh for the optics, 196 bands, k·p interpolation between the k-points): 48 s on 16 vCPUs (Intel Xeon).", "r²SCAN+rVV10 single point with independent-particle optics (52 atoms, 40 k-points, 1 k-point for the optics, 79 empty bands): 28 s on 16 vCPUs (Intel Xeon).", "Together these used 32 vCPU-minutes."]}}